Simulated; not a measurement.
{"formula": "HfCrGa2", "space_group": "Pnma", "property": "band gap", "method": {"name": "HSE06, without phonons or spin–orbit coupling", "program": "dft", "known_error": "In our tests HSE06 closed several narrow gaps, of up to 0.3 eV, and an optical one of 0.75 eV. A zero can also be false where the real crystal has a lower symmetry."}, "notes": ["The remaining notes are on the crystal's structure and ground state.", "r²SCAN puts the magnetic metals Cr, Fe and Co too low in energy beside many of their compounds, so one that has been made can seem unstable, most of all where that element is among its competing phases.", "r²SCAN can give a metal moments that are too large, or that the real one lacks, and can choose the wrong order."], "structure": {"cell": {"a": 10.087, "b": 8.472, "c": 9.198}, "sites": [["Hf", "4c", 0.1844, 0.25, 0.1657], ["Hf", "8d", 0.0468, 0.5204, 0.6654], ["Cr", "4a", 0, 0, 0], ["Cr", "8d", 0.2448, 0, 0.9235], ["Ga", "4c", 0.0941, 0.25, 0.8618], ["Ga", "4c", 0.1259, 0.25, 0.4784], ["Ga", "4c", 0.3838, 0.25, 0.9357], ["Ga", "4c", 0.4009, 0.25, 0.3769], ["Ga", "8d", 0.1847, 0.5804, 0.1764]], "relaxed_in": "r²SCAN", "starting_structure": "a calculated one from the Materials Project"}, "values": {"band_gap_eV": 0.0}, "ground_state": {"method": "r²SCAN", "program": "dft", "energy_above_hull_meV_per_atom": 24, "band_gap_eV": 0.0, "band_gap_with_spin_orbit_eV": 0.0, "magnetic_order": "antiferromagnetic"}, "notes_on_the_results": {"notes": ["The remaining notes are on the crystal's structure and ground state.", "Against the structure on which the magnetic orders were first compared, the lowest one's relaxation shifts atoms by up to 0.06 Å."]}, "run_times": {"this_property": ["HSE06 single point with band energies (48 atoms, 4 k-points, bands at 11 k-points, spin-polarised): 3.1 min on 32 vCPUs (AMD EPYC).", "HSE06 single point (48 atoms, 4 k-points, spin-polarised): 2.2 min on 16 vCPUs (AMD EPYC).", "Together these used 2.2 vCPU-hours."]}}